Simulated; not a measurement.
{"formula": "Ca2CuZn2P3", "space_group": "P6_3/mmc", "property": "electronic permittivity and Born charges", "method": {"name": "HSE06 perturbation theory, with the ions held, on the structure from r²SCAN", "program": "dft", "known_error": "In our tests of HSE06 on 19 crystals without moments, the electronic permittivity was typically 2% from the measured one, and at worst 35% too low."}, "notes": ["The indices and the reflectance, at normal incidence, hold well below the gap and above the vibrations, and the polarisability is by Clausius and Mossotti's relation. A single permittivity is a mean over directions, and the single index and the reflectance follow from the mean electronic permittivity. The principal indices are listed lowest first, and the birefringence is their spread.", "Tensors have x along a and y in the plane of a and b, and a Born tensor is that of the atom at its site's listed position, with a row for each direction of the field. An element's sites are numbered in the structure's order.", "The structure's stability wasn't tested in HSE06."], "caution": "Some of these results are doubtful; see the notes after them.", "structure": {"cell": {"a": 4.015, "c": 21.465}, "sites": [["Ca", "4e", 0, 0, 0.1586], ["Cu", "2c", "1/3", "2/3", 0.25], ["Zn", "4f", "1/3", "2/3", 0.5424], ["P", "2d", "1/3", "2/3", 0.75], ["P", "4f", "1/3", "2/3", 0.0749]], "relaxed_in": "r²SCAN", "starting_structure": "a measured one from the Crystallography Open Database"}, "values": {"electronic_permittivity": 9.32, "refractive_index": 3.05, "principal_refractive_indices": [2.971, 3.093, 3.093], "birefringence": 0.122, "reflectance_below_the_gap": 0.257, "electronic_polarisability_Å3_per_formula_unit": 26.3, "electronic_permittivity_tensor": [[9.57, 0, 0], [0, 9.57, 0], [0, 0, 8.83]], "born_charges_e": [{"site": "Ca", "mean": 2.54, "tensor": [[2.24, 0, 0], [0, 2.24, 0], [0, 0, 3.14]]}, {"site": "Cu", "mean": 0.17, "tensor": [[0.32, 0, 0], [0, 0.32, 0], [0, 0, -0.13]]}, {"site": "Zn", "mean": 1.77, "tensor": [[1.91, 0, 0], [0, 1.91, 0], [0, 0, 1.49]]}, {"site": "P1", "mean": -2.73, "tensor": [[-2.68, 0, 0], [0, -2.68, 0], [0, 0, -2.85]]}, {"site": "P2", "mean": -3.03, "tensor": [[-2.97, 0, 0], [0, -2.97, 0], [0, 0, -3.14]]}]}, "ground_state": {"method": "r²SCAN", "program": "dft", "energy_above_hull_meV_per_atom": 0, "magnetic_order": "none"}, "notes_on_the_results": {"notes": ["Where the gap without exact exchange is narrow or closed, as it is here, HSE06's electronic permittivity can be far off.", "The remaining notes are on the crystal's structure and ground state.", "In r²SCAN, a gap as narrow as this crystal's is often half the real one, or less."]}, "run_times": {"this_property": ["HSE06 single point (16 atoms, 36 k-points): 16 s on 16 vCPUs (AMD EPYC).", "HSE06 DFPT permittivity and Born charges with their ground state (16 atoms, 36 k-points, 200-point k-mesh for the field's response in a reduced basis, 9-point k-mesh for the exact exchange in that response): 18 min on 32 vCPUs (AMD EPYC).", "Together these used 9.7 vCPU-hours."]}}